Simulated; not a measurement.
{"formula": "GdGaF6", "space_group": "R-3", "property": "magnetocrystalline anisotropy and orbital moments", "method": {"name": "r²SCAN with spin–orbit coupling, in the projected form, by second variation, and then self-consistently", "program": "dft", "known_error": "On insulators of Gd and Eu in our tests, the results that passed our checks missed the measured anisotropy by up to 0.4 meV for each such atom. r²SCAN has no unique form for spins that can tilt. On 60 random magnets with small cells, in the DFT code but with older PAW data and coarser k-meshes, the spin–orbit part in its multicollinear form, which we trust less, differed from the projected form's by a median of 21%, and had the other sign for 6."}, "notes": ["These values belong to the calculated collinear order, which may well not be the real one, and another order would have others.", "A half-filled f shell has next to no orbital moment, so its own anisotropy is small. In our tests on gadolinium and on compounds of it and of europium, the results that passed our checks missed the measured anisotropy by up to 0.4 meV for each such atom in insulators, in r²SCAN, and by up to 1.8 in metals, in PBEsol.", "The anisotropy is for 0 K, and includes the dipolar energy. We haven't tested the orbital moments against measurements.", "The remaining notes are on the crystal's structure and ground state.", "The gap of a halide in r²SCAN is typically 25 to 35% too narrow, by our tests.", "r²SCAN can choose the wrong magnetic order, or give one to a crystal that really has none."], "caution": "Some of these results are doubtful; see the notes after them.", "values": {"anisotropy_constant_MJ_per_m3": -0.0097, "anisotropy_energy_meV_per_magnetic_atom": -0.0073, "easy_plane_at_right_angles_to": "c", "direction_is_clear_of_the_known_error": false, "spin_magnetisation_T": 0.67, "orbital_moments_μB": {"spins along c": {"Gd": 0.015}, "spins along a": {"Gd": 0.016}}}, "structure": {"cell": {"a": 5.411, "c": 14.338}, "sites": [["Gd", "3a", 0, 0, 0], ["Ga", "3b", 0, 0, 0.5], ["F", "18f", 0.0315, 0.4042, 0.2432]], "relaxed_in": "r²SCAN", "starting_structure": "a calculated one, made by putting other elements into a structure from the Materials Project or the Crystallography Open Database and relaxing it with the learned potential PET-OMat"}, "ground_state": {"method": "r²SCAN", "program": "dft", "energy_above_hull_meV_per_atom": 56, "magnetic_order": "ferromagnetic", "kind_of_order_is_decided_in_this_method": false}, "notes_on_the_results": {"notes": ["Spin–orbit coupling is added to the collinear state by second variation, and then self-consistently. In r²SCAN the spin moments within atomic spheres are Gd 6.84 μB. Without spin–orbit coupling, and on a rough k-mesh, the gap is about 6.3 eV. With the coupling, the narrowest in the self-consistent runs is 6.05 eV.", "The spins come out lying in the plane at right angles to c. Along c they cost 0.0073 meV per magnetic atom more, so K = −0.0097 MJ/m³. K is less than semilocal functionals can miss by for half-filled f shells, so which direction is easier isn't settled.", "In meV per magnetic atom, the energy along a less that along c is made of −0.0010 from spin–orbit coupling in second variation, +0.0009 from making it self-consistent and −0.0072 from the dipolar fields between the atoms (without a sample's shape). Half the change in each element's spin–orbit energy is Gd +0.0049, Ga −0.0010, F −0.0021. That splits what two elements cause together equally between them, and would add up to the first part if second order were exact. Here the shares add up to +0.0018, which is far from it, so they are at best a rough guide to which element causes the anisotropy.", "Orbital moments are means over a site's atoms, projected on orthogonalised (Löwdin) atomic orbitals, in second variation, and positive where parallel to the atom's spin.", "The anisotropy field 2|K|/M would be 0.0363 T, but no field, magnetic hardness or energy product is given as a value, since K's sign isn't settled.", "The dipolar part is summed over the spin density of the run without spin–orbit coupling. It leaves out each atom's field on itself, taking an atom to be all the points that lie nearest to it. With touching spheres as the atoms, it would be −0.0073 meV per magnetic atom, in place of −0.0072.", "In its projected form, r²SCAN sees the spin density only along the direction that is being tested, so a tilt of the spins away from that direction has no exchange field.", "The finest k-mesh has 784 points, with a smearing of 0.05 eV. The directions are compared by their free energies at that smearing. The PAW data and the cutoff, of 627 eV, are the defaults of the DFT code.", "The remaining notes are on the crystal's structure and ground state.", "The magnetic order is undecided, since the lowest states are too close to rank with confidence.", "The gap depends on the order: in r²SCAN and on the same k-points, another state, with opposed spins and no net moment, has a gap that is 0.06 eV wider."]}, "run_times": {"this_property": ["r²SCAN single point (8 atoms, 98 k-points, spin-polarised): 5 s on 8 vCPUs (Intel Xeon).", "NumPy and SciPy, dipolar sum over the spin density: 2 s on 8 vCPUs (Intel Xeon).", "r²SCAN single point with force-theorem magnetic anisotropy, continued from the converged state, 2 runs (8 atoms, 98 k-points, spin-polarised): 11 s and 29 s (784-point k-mesh for the non-self-consistent bands) on 8 vCPUs (Intel Xeon).", "r²SCAN+SOC single point, 2 runs (8 atoms, 784 k-points, non-collinear): 57 s to 3.8 min each on 8 vCPUs (Intel Xeon).", "Together these used 44 vCPU-minutes."]}}